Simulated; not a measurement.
{"formula": "CoAu5Zn6", "space_group": "C2/m", "property": "plasma frequency and Fermi velocity", "method": {"name": "r²SCAN", "program": "The DFT code and BoltzTraP2 26.3.1", "known_error": "In our tests on 28 metals, its plasma frequencies missed the measured ones by 13% in the median and were mostly too high, most of all in the magnets Fe and FeSn, at 1.7 and 2.6 times the measured."}, "notes": ["BoltzTraP2 interpolated the bands from 9471 irreducible k-points. The sums over the Fermi surface are at 300 K, without spin–orbit coupling. The plasma frequency is Drude's, unscreened. All electrons are taken to have one mean free path λ, which isn't calculated. Correlations that make electrons heavier are left out.", "These are the figures of the magnetic order that is given, and can change much with that order.", "The remaining notes are on the crystal's structure and ground state.", "The crystal's structure is within 0.1 Å of space group Immm.", "r²SCAN puts the magnetic metals Cr, Fe and Co too low in energy beside many of their compounds, so one that has been made can seem unstable, most of all where that element is among its competing phases.", "r²SCAN can give a metal moments that are too large, or that the real one lacks, and can choose the wrong order."], "structure": {"cell": {"a": 13.725, "b": 6.45, "c": 4.306, "beta": 108.08}, "sites": [["Co", "2a", 0, 0, 0], ["Au", "2b", 0, 0.5, 0], ["Au", "4i", 0.1648, 0, 0.6653], ["Au", "4i", 0.3256, 0, 0.3254], ["Zn", "4h", 0, 0.2416, 0.5], ["Zn", "8j", 0.1588, 0.2461, 0.1592]], "relaxed_in": "r²SCAN", "starting_structure": "a calculated one from the Alexandria database"}, "values": {"plasma_frequency_eV": 5.53, "rms_fermi_velocity_1e5_m_per_s": 8.97, "resistivity_times_mean_free_path_1e-16_ohm_m2": 15.3, "lowest_plasma_frequency_eV": 4.72, "highest_plasma_frequency_eV": 6.05, "resistivity_times_mean_free_path_along_best_axis_1e-16_ohm_m2": 13.0, "resistivity_times_mean_free_path_along_worst_axis_1e-16_ohm_m2": 19.2}, "ground_state": {"method": "r²SCAN", "program": "dft", "energy_above_hull_meV_per_atom": 31, "magnetic_order": "antiferromagnetic"}, "notes_on_the_results": {"notes": ["The plasma frequency is 6.05 eV along b, 5.74 at 4° from c and 4.72 at 4° from the normal to the bc plane, with a root mean square of 5.53. On their own k-mesh, these sums have 0.22 states per eV and atom at the Fermi level.", "The resistivity times λ is 13.0 × 10⁻¹⁶ Ω m² along b, 14.9 at 3° from c and 19.2 at 3° from the normal to the bc plane, with a harmonic mean of 15.3."]}, "run_times": {"this_property": ["r²SCAN single point with band energies, 49 runs (24 atoms, 240 k-points, spin-polarised): from 74 s (bands at 72 k-points) to 5.7 min (bands at 348 k-points) on 16 vCPUs (AMD EPYC), summing to 2.6 h.", "BoltzTraP2, band interpolation and Boltzmann transport, 4 runs (24 atoms, 16 bands): from 10 s (72 irreducible k-points) to 25 s (1,171 irreducible k-points) on 4 vCPUs (AMD EPYC), summing to 69 s.", "BoltzTraP2, band interpolation and Boltzmann transport, 2 runs (24 atoms, 16 bands): 45 s (3,473 irreducible k-points) and 4.0 min (9,471 irreducible k-points) on 32 vCPUs (AMD EPYC).", "Together these used 44 vCPU-hours."]}}